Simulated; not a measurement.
{"formula": "Mn3O4F2", "space_group": "P-1", "property": "band gap and magnetic moments under pressure", "method": {"name": "r²SCAN+U (U = 1.7 eV on Mn), from cells of slightly less and more volume with the shape and atoms relaxed, at 0 K", "program": "dft", "known_error": "In our tests of r²SCAN on nine mostly stiff crystals without moments, the gap's dE/d ln V was on average 1.0 eV from the measured one and its dE/dP 7 meV per GPa, though a soft crystal's error per GPa can be many times that, and those tests say nothing of a magnet's slopes."}, "notes": ["The remaining notes are on the crystal's structure and ground state.", "In our tests on oxides, the gap in r²SCAN with a U missed measured ones by 0.5 eV on average, and was about as often too wide as too narrow.", "r²SCAN+U can choose the wrong magnetic order, or give one to a crystal that really has none."], "caution": "Some of these results are doubtful; see the notes after them.", "structure": {"cell": {"a": 5.407, "b": 5.437, "c": 6.884, "alpha": 74.39, "beta": 73.78, "gamma": 75.99}, "sites": [["Mn", "1a", 0, 0, 0], ["Mn", "1b", 0, 0, 0.5], ["Mn", "2i", 0.3057, 0.3451, 0.1735], ["Mn", "2i", 0.3101, 0.3591, 0.6673], ["O", "2i", 0.0362, 0.6521, 0.6649], ["O", "2i", 0.0889, 0.125, 0.7008], ["O", "2i", 0.2118, 0.2569, 0.9603], ["O", "2i", 0.4275, 0.4352, 0.3748], ["F", "2i", 0.337, 0.7091, 0.9819], ["F", "2i", 0.4008, 0.9387, 0.3268]], "relaxed_in": "r²SCAN+U (U = 1.7 eV on Mn)", "starting_structure": "a calculated one from the Materials Project"}, "values": {"gap_slope_with_pressure_meV_per_GPa": 2.1, "gap_slope_with_log_volume_eV": -0.39, "least_direct_gap_slope_with_log_volume_eV": null, "log_moment_slope_with_log_volume": 0.33, "hydrostatic_bulk_modulus_GPa": 186}, "ground_state": {"method": "r²SCAN+U", "program": "dft", "energy_above_hull_meV_per_atom": 34, "band_gap_eV": 0.97, "magnetic_order": "antiferromagnetic"}, "notes_on_the_results": {"notes": ["With 2% less and more volume (steps of 0.02 in ln V), and the shape and atoms relaxed, in the same magnetic order, the pressure changes by +3.90 and −3.54 GPa, which is a bulk modulus of 186 GPa. Each 1% of volume changes a by 0.33%, b by 0.36% and c by 0.30%, and the angles too.", "The r²SCAN+U gap changes by +7 meV when squeezed and by −9 meV when stretched, so dE/d ln V is −0.39 eV and dE/dP is 2.1 meV per GPa.", "The least direct gap changes by +33 meV when squeezed and by −42 meV when stretched. Those make no single slope. The squeezed side alone gives a dE/d ln V of −1.64 eV and the stretched side −2.11, and neither counts as a result.", "The integral of the spin density's size, which is 1.26 μB per atom, changes by −0.65% when squeezed and by +0.68% when stretched, so d ln m/d ln V is 0.33.", "A slope of under 1 eV in the volume is within the method's error, so even its sign is unsure."]}, "run_times": {"this_property": ["r²SCAN+U relaxation in a fixed cell, 9 runs (36 atoms, 120 k-points, spin-polarised): from 82 s (2 steps) to 3.8 min (5 steps) on 16 vCPUs (Intel Xeon), summing to 23 min.", "r²SCAN+U single point with band energies, 3 runs (36 atoms, 120 k-points, bands at 84 k-points, spin-polarised): 84 s to 2.3 min each on 16 vCPUs (Intel Xeon), summing to 5.2 min.", "Together these used 7.6 vCPU-hours."]}}